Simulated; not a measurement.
{"formula": "ZnTe", "space_group": "F-43m", "property": "the optical frequencies, with the atoms that move in each", "method": {"name": "lattice dynamics at Γ, starting from the crystal as relaxed in PBEsol", "program": "our DFT code", "run_in": "PBEsol", "as_run": ["Our DFT code calculated the vibrations at Γ by perturbation theory in PBEsol, for the relaxed crystal."], "in_general": "The harmonic frequencies at the zone centre of the primitive cell are calculated in the ground state's own method and magnetic order, for a metal or an insulator. They leave out the longitudinal shift, anharmonicity and the rest of the zone, so they can't show that a crystal is stable. Against 15 or more crystals' measurements, r²SCAN's and HSE06's highest frequency was typically 2 or 3% off, more if soft. Our DFT code gives the force constants, or VASP the forces on displaced atoms, from which our own scripts take them. The scripts impose the crystal's symmetry and the acoustic sum rule, and find the modes."}, "notes": ["Our DFT code calculated the vibrations at Γ by perturbation theory in PBEsol, for the relaxed crystal."], "structure": {"cell": {"a": 6.068}, "sites": [["Zn", "4a", 0, 0, 0], ["Te", "4c", 0.25, 0.25, 0.25]], "relaxed_in": "PBEsol", "starting_structure": "a measured one from the Crystallography Open Database"}, "values": {"lowest_optical_vibration_at_Γ_in_cm⁻¹": 181, "highest_vibration_at_Γ_without_the_longitudinal_shift_in_cm⁻¹": 181}, "notes_on_the_results": {"notes": ["Optical vibrations at Γ in cm⁻¹: 181 (×3). Its kinetic energy is 66% Zn and 34% Te. In a polar crystal these are the transverse frequencies.", "Each element's frequency in cm⁻¹, if one of its atoms moved in every primitive cell, all in step, with the other atoms held, as a root mean square over sites and directions: Zn 147 and Te 105. The root mean square of all the frequencies at Γ, with the three acoustic ones as zero, is 128 cm⁻¹."]}, "run_times": {"this_calculation": ["Our DFT code, PBEsol DFPT Γ-point phonons with their ground state (2 atoms, 7×7×7 k-mesh): 3 s on 4 vCPUs (Intel Xeon)."]}}